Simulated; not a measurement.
{"material": "amorphous SiO₂/largely crystalline HfO₂ with an oxide layer of 75% B and 25% Pm", "family": "dipole layers between amorphous silica and largely crystalline hafnia", "design": {"dopant": "B", "codopant": "Pm", "share": 25}, "added_cations_1e14_per_cm2": {"B": 5.44, "Pm": 1.81}, "method": "Learned potentials made this structure. NEP89 quenched the two films, and PET-MAD relaxed them, and then, with every mass set to 25 u, melted the middle of the stack at 5000 K, held it at 3200 K for 4.5 ps, cooled it to 1400 K in 9 ps and then to 100 K, and relaxed it. r²SCAN in our DFT code at 500 eV (PAW, Γ point, dipole correction) then relaxed it for up to 12 steps, towards 0.12 eV/Å. Atoms tagged 0 stayed where the potentials put them, and those tagged 2 moved as one body. The undoped stacks' and crystalline oxides' values were calculated beforehand in our DFT code, with the same PAW files. A threshold shift is the vacuum step of a blank, which is the same stack with a layer of HfO₂, less this stack's. The learned potential is poor for open 4f shells, so it melted La in place of Pm, and only the DFT relaxation tells the two apart. There Pm is trivalent, with its 4f electrons held in the core, so their levels are left out of the gap.", "check_against_measurements": "This method missed its check: for six elements, differences between mean shifts were 0.32 V off, where 0.25 was allowed and predicting no change gives 0.44. That supports a large change's direction, and not its size. The other quantities are unchecked. No measured shift was compared for B. No measured shift was compared for Pm.", "limits": "There is no silicon channel, gate metal or fixed charge, and the layer was put at the interface by hand. The potentials have no explicit long-range electrostatics. PET-MAD's energies favour large dipoles more than r²SCAN's do, so it probably exaggerates differences between layers. The slab's free faces can set its gap. The melt's height is fixed by an assumed volume for each oxide, which the added thickness mostly repeats.", "note": "This is one small glass. Its step scatters from glass to glass by 0.6 to 1.2 V, depending on the layer, so only the mean of many is a prediction. A state's shares are as our DFT code divides it among the atoms, and another division would give other shares.", "caution": "Some of these results are doubtful; see the notes after them.", "zero_of_the_shifts": "The blank only adds HfO₂ to HfO₂, which should shift nothing, yet its vacuum step lies 0.26 ± 0.05 V from that of the stack with no layer, for an unknown cause. So the zero of these shifts is unsure by about that much, and those from the blank were mostly more negative than the measured ones.", "threshold_shift_of_all_cells_V": {"mean": -0.311, "standard_error": 0.077, "cells": 128, "mean_from_the_stack_with_no_layer": -0.047}, "r2SCAN": {"vacuum_step_hafnia_less_silica_eV": 0.048, "slab_gap_eV": 3.968, "highest_filled_state_shares": {"Si": 0.0, "O": 0.96, "Hf": 0.04, "B": 0.0, "Pm": 0.0}, "lowest_empty_state_shares": {"Si": 0.06, "O": 0.53, "Hf": 0.1, "B": 0.02, "Pm": 0.29}, "threshold_shift_V": -1.575, "largest_force_left_eV_per_angstrom": 0.679, "dopants": {"B": {"effective_coordination_number": 3.08, "oxygen_bond_angstrom": 1.388, "share_of_its_oxygens_on_Si": 0.25, "share_of_its_oxygens_on_Hf": 0.62}, "Pm": {"effective_coordination_number": 5.15, "oxygen_bond_angstrom": 2.352, "share_of_its_oxygens_on_Si": 0.3, "share_of_its_oxygens_on_Hf": 0.7}}, "Si_O_Si_bridges": 45, "oxygens_on_one_Si": 6, "O_O_bonds": 0}, "structure_from_the_learned_potentials": {"cell_angstrom": [10.5, 10.5, 29.0], "elements": "Si Si O O Si O Si O Si Si O O O O O O Si O O Si O O Si O O O O O Si O O O O Si O O Si Si O O Si O Si Si O O Si Si O O O O O O Si O O O O O O O Si O O Si O Si Si O O Si O O O Hf Hf O Hf Hf O Hf Hf O O O O O O Hf O O O O O O O O O Hf Hf O O O Hf Hf O O O Hf O O O O Hf O Hf O O Hf Hf O Hf Hf Hf Hf O O O O O Hf O Hf O O O O O Hf O O O Hf B O O Pm O O O B O O O B O O O O B Pm B B", "tags": "10101111000111100010000110110000000110011110001110101001110001100001000111221222111212212211122122212112111212222121112212112121112222112121112211111111111111111111", "positions_angstrom": [[0.113, 4.746, 10.838], [3.743, 7.962, 6.244], [7.685, 8.306, 12.329], [6.683, 7.696, 8.139], [8.957, 5.563, 13.43], [1.323, 7.955, 9.498], [6.753, 0.426, 11.974], [2.709, 5.62, 9.229], [7.82, 4.75, 7.297], [2.595, 2.684, 7.573], [5.491, 1.182, 6.41], [4.78, 10.166, 15.986], [3.14, 5.686, 12.702], [10.281, 1.629, 13.57], [6.142, 10.201, 10.63], [7.615, 5.301, 8.815], [2.109, 6.927, 8.553], [10.08, 1.79, 8.409], [6.33, 6.751, 10.579], [6.416, 6.373, 9.023], [4.412, 10.348, 8.372], [3.906, 3.559, 7.892], [4.159, 0.345, 6.836], [4.404, 6.886, 15.022], [6.089, 10.044, 13.206], [9.396, 4.462, 7.133], [3.492, 3.017, 12.561], [4.09, 1.265, 10.562], [6.806, 7.455, 6.527], [1.114, 6.364, 7.421], [6.284, 1.548, 8.906], [2.072, 2.208, 9.009], [2.573, 7.153, 5.391], [4.028, 4.717, 9.013], [5.128, 5.672, 8.36], [1.654, 4.378, 11.166], [10.236, 7.582, 9.506], [6.64, 1.864, 7.341], [7.368, 5.939, 6.271], [10.093, 9.649, 12.907], [9.928, 0.703, 12.313], [8.988, 4.703, 14.793], [9.302, 8.321, 12.442], [9.496, 8.738, 6.599], [3.752, 9.564, 5.944], [1.523, 3.654, 6.9], [4.374, 1.774, 12.075], [0.517, 2.065, 9.675], [4.291, 4.299, 10.563], [0.493, 5.216, 5.204], [9.899, 4.955, 12.27], [6.892, 3.44, 7.064], [10.182, 3.373, 10.162], [9.544, 8.254, 8.16], [1.056, 6.641, 5.829], [10.267, 5.959, 9.806], [9.672, 8.153, 10.887], [0.336, 1.011, 10.948], [3.296, 7.754, 7.808], [2.926, 1.389, 6.682], [8.011, 1.134, 6.944], [8.326, 0.7, 11.932], [3.146, 4.384, 11.739], [10.473, 7.84, 5.646], [5.292, 7.533, 5.911], [9.605, 1.288, 6.915], [10.063, 10.273, 6.534], [5.207, 0.557, 9.593], [0.107, 3.94, 6.196], [7.954, 8.522, 6.057], [10.096, 2.412, 5.807], [6.721, 7.012, 12.116], [3.363, 2.272, 19.7], [3.141, 9.309, 19.983], [1.908, 4.082, 21.979], [8.627, 0.581, 23.361], [9.889, 4.075, 19.694], [4.626, 7.587, 21.786], [3.381, 0.583, 23.371], [6.042, 2.333, 22.26], [5.114, 8.686, 17.857], [1.691, 9.142, 18.523], [1.873, 2.269, 18.357], [9.878, 4.085, 21.775], [0.616, 2.371, 20.095], [9.877, 0.584, 21.779], [4.677, 2.336, 23.737], [5.687, 9.351, 20.237], [4.626, 0.587, 21.783], [0.794, 5.833, 22.261], [0.637, 5.597, 20.157], [1.614, 6.92, 14.044], [5.86, 2.286, 20.06], [9.875, 7.584, 21.776], [1.907, 7.585, 21.981], [4.647, 4.532, 15.26], [9.925, 2.336, 23.735], [7.485, 9.334, 23.785], [7.484, 5.829, 23.79], [4.571, 7.694, 19.646], [6.041, 9.333, 22.263], [1.717, 4.532, 14.221], [3.197, 4.109, 17.932], [2.234, 2.334, 23.796], [7.631, 4.847, 16.852], [9.718, 0.726, 19.567], [2.09, 2.371, 16.121], [2.235, 9.334, 23.795], [9.561, 7.148, 13.616], [3.379, 7.583, 23.373], [7.156, 0.583, 21.969], [4.627, 4.091, 21.785], [1.906, 0.583, 21.983], [0.394, 9.577, 19.936], [0.794, 2.333, 22.264], [5.491, 0.587, 18.012], [2.834, 4.218, 15.887], [0.217, 7.189, 18.106], [9.926, 9.33, 23.735], [8.63, 7.58, 23.362], [7.046, 1.956, 18.397], [7.483, 2.331, 23.784], [4.339, 0.435, 19.739], [1.904, 5.733, 18.625], [0.793, 9.332, 22.264], [0.559, 7.222, 15.721], [7.157, 4.083, 21.971], [1.25, 8.944, 16.336], [8.546, 2.599, 19.607], [2.729, 0.334, 17.971], [7.153, 7.581, 21.977], [3.379, 4.083, 23.372], [9.925, 5.831, 23.732], [8.63, 4.081, 23.36], [0.566, 3.938, 18.013], [8.113, 0.294, 18.585], [4.676, 5.834, 23.747], [2.815, 7.504, 18.344], [2.233, 5.834, 23.792], [4.735, 4.189, 19.617], [3.385, 5.692, 19.926], [5.808, 5.919, 20.059], [4.678, 9.336, 23.741], [6.039, 5.831, 22.268], [9.552, 6.556, 17.803], [8.134, 2.902, 16.745], [0.222, 1.097, 17.837], [10.15, 2.691, 15.554], [4.028, 8.91, 13.826], [5.366, 7.26, 12.897], [8.83, 5.559, 18.484], [4.754, 9.995, 13.395], [6.206, 4.029, 18.038], [5.995, 1.877, 12.169], [1.749, 5.83, 16.481], [5.204, 5.776, 15.318], [7.486, 5.743, 12.773], [6.465, 5.948, 15.729], [3.928, 0.595, 13.161], [9.141, 6.682, 16.496], [5.179, 9.889, 17.257], [2.716, 0.066, 15.476], [2.113, 5.732, 13.648], [4.609, 7.654, 13.935]]}, "structure_after_r2SCAN": {"cell_angstrom": [10.5, 10.5, 29.0], "elements": "Si Si O O Si O Si O Si Si O O O O O O Si O O Si O O Si O O O O O Si O O O O Si O O Si Si O O Si O Si Si O O Si Si O O O O O O Si O O O O O O O Si O O Si O Si Si O O Si O O O Hf Hf O Hf Hf O Hf Hf O O O O O O Hf O O O O O O O O O Hf Hf O O O Hf Hf O O O Hf O O O O Hf O Hf O O Hf Hf O Hf Hf Hf Hf O O O O O Hf O Hf O O O O O Hf O O O Hf B O O Pm O O O B O O O B O O O O B Pm B B", "tags": "10101111000111100010000110110000000110011110001110101001110001100001000111221222111212212211122122212112111212222121112212112121112222112121112211111111111111111111", "positions_angstrom": [[0.079, 4.804, 10.832], [3.743, 7.962, 6.244], [7.698, 8.551, 12.186], [6.683, 7.696, 8.139], [8.973, 5.81, 13.202], [1.361, 7.982, 9.487], [6.783, 0.671, 12.094], [2.689, 5.603, 9.214], [7.82, 4.75, 7.297], [2.595, 2.684, 7.573], [5.491, 1.182, 6.41], [4.983, 11.143, 15.383], [3.235, 6.096, 12.168], [10.532, 1.787, 13.616], [6.142, 10.374, 10.778], [7.615, 5.301, 8.815], [2.109, 6.927, 8.553], [10.08, 1.79, 8.409], [6.275, 6.866, 10.541], [6.416, 6.373, 9.023], [4.412, 10.348, 8.372], [3.906, 3.559, 7.892], [4.159, 0.345, 6.836], [4.289, 6.917, 14.746], [6.325, 10.458, 13.468], [9.396, 4.462, 7.133], [3.503, 3.229, 12.596], [4.088, 1.404, 10.558], [6.806, 7.455, 6.527], [1.114, 6.364, 7.421], [6.284, 1.548, 8.906], [2.072, 2.208, 9.009], [2.573, 7.153, 5.391], [4.028, 4.717, 9.013], [5.128, 5.672, 8.36], [1.599, 4.416, 11.221], [10.26, 7.724, 9.521], [6.64, 1.864, 7.341], [7.368, 5.939, 6.271], [10.088, 9.839, 12.918], [9.976, 0.926, 12.373], [9.067, 5.198, 14.677], [9.304, 8.594, 12.244], [9.496, 8.738, 6.599], [3.752, 9.564, 5.944], [1.523, 3.654, 6.9], [4.396, 1.958, 12.066], [0.52, 2.156, 9.648], [4.28, 4.274, 10.534], [0.493, 5.216, 5.204], [9.734, 4.815, 12.204], [6.892, 3.44, 7.064], [10.224, 3.542, 9.944], [9.544, 8.254, 8.16], [1.056, 6.641, 5.829], [10.189, 6.159, 10.007], [9.705, 8.616, 10.705], [0.344, 1.216, 10.988], [3.296, 7.754, 7.808], [2.926, 1.389, 6.682], [8.011, 1.134, 6.944], [8.375, 0.992, 12.018], [3.128, 4.55, 11.684], [10.473, 7.84, 5.646], [5.292, 7.533, 5.911], [9.605, 1.288, 6.915], [10.063, 10.273, 6.534], [5.191, 0.604, 9.643], [0.107, 3.94, 6.196], [7.954, 8.522, 6.057], [10.096, 2.412, 5.807], [6.673, 7.293, 12.04], [3.465, 3.166, 19.208], [3.23, 10.196, 19.445], [2.013, 5.0, 21.47], [8.733, 1.498, 22.852], [9.981, 4.991, 19.194], [4.731, 8.504, 21.276], [3.486, 1.501, 22.861], [6.147, 3.25, 21.751], [5.228, 9.568, 17.242], [1.778, 10.001, 17.978], [1.982, 3.179, 17.896], [9.984, 5.003, 21.266], [0.724, 3.277, 19.59], [9.983, 1.502, 21.269], [4.782, 3.254, 23.228], [5.773, 10.254, 19.697], [4.732, 1.504, 21.274], [0.9, 6.751, 21.751], [0.752, 6.491, 19.636], [1.854, 7.683, 13.406], [5.93, 3.166, 19.6], [9.981, 8.502, 21.266], [2.012, 8.503, 21.471], [4.897, 4.712, 14.934], [10.03, 3.253, 23.226], [7.59, 10.252, 23.275], [7.59, 6.746, 23.28], [4.68, 8.581, 19.128], [6.147, 10.251, 21.753], [1.771, 5.312, 13.781], [3.277, 4.989, 17.432], [2.34, 3.251, 23.287], [7.802, 5.557, 16.434], [9.821, 1.612, 19.116], [2.104, 3.269, 15.664], [2.341, 10.251, 23.286], [9.739, 7.293, 13.155], [3.485, 8.501, 22.863], [7.262, 1.5, 21.46], [4.732, 5.008, 21.276], [2.012, 1.501, 21.473], [0.532, 10.494, 19.423], [0.899, 3.25, 21.755], [5.552, 1.467, 17.47], [2.98, 5.077, 15.396], [0.356, 8.132, 17.588], [10.031, 10.247, 23.226], [8.736, 8.497, 22.852], [7.133, 2.772, 17.999], [7.589, 3.248, 23.274], [4.418, 1.309, 19.242], [2.004, 6.64, 18.097], [0.898, 10.25, 21.754], [0.764, 8.086, 15.093], [7.262, 5.001, 21.461], [1.423, 9.828, 15.761], [8.662, 3.48, 19.158], [2.822, 1.23, 17.427], [7.259, 8.499, 21.468], [3.485, 5.0, 22.862], [10.031, 6.748, 23.223], [8.735, 4.998, 22.85], [0.646, 4.804, 17.511], [8.196, 1.116, 18.216], [4.782, 6.752, 23.238], [2.952, 8.398, 17.816], [2.339, 6.751, 23.282], [4.846, 5.088, 19.128], [3.5, 6.596, 19.39], [5.917, 6.841, 19.539], [4.784, 10.253, 23.232], [6.145, 6.748, 21.759], [9.724, 7.479, 17.197], [8.205, 3.586, 16.413], [0.297, 1.969, 17.327], [10.201, 3.23, 15.36], [4.321, 9.248, 14.278], [5.354, 7.7, 12.812], [9.004, 6.478, 17.902], [5.034, 10.489, 14.041], [6.335, 4.862, 17.632], [6.01, 2.131, 12.116], [1.842, 6.716, 15.964], [5.339, 5.987, 14.945], [7.468, 6.02, 12.66], [6.543, 6.467, 15.246], [4.024, 0.811, 13.165], [9.36, 7.595, 15.879], [5.312, 10.784, 16.718], [2.657, 1.08, 15.065], [2.25, 6.429, 13.108], [4.652, 8.012, 13.932]]}, "notes_on_the_results": {"known_limit": "Where our DFT code holds a lanthanide's 4f shell in the core, it uses pslibrary's PAW files with an added f projector. That projector was set by agreement with VASP, so a repeat in VASP isn't wholly independent. "}, "run_times": ["melt and quench of 2 cells with the learned potential PET-MAD, 64 runs (164 atoms): 3,337 to 7,454 s each on 4 vCPUs (AMD EPYC).", "r²SCAN relaxation in our DFT code, 128 runs (164 atoms): 127 to 736 s each on 16 vCPUs (AMD EPYC, Intel Xeon).", "HSE06 single point in our DFT code, 4 runs (164 atoms): 388 to 731 s each on 16 vCPUs (AMD EPYC, Intel Xeon)."]}